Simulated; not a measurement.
{"formula": "CuGaO2", "space_group": "R-3m", "property": "cell", "units": {"volume": "Å³ per atom", "a": "Å", "c": "Å"}, "notes": ["A calculated cell leaves out zero-point and thermal expansion, unless its method names them.", "The starting structure is a calculated one from the Materials Project, with 4 atoms in the primitive cell.", "A method without structure_from relaxed the crystal itself. Its time sums all of its runs on this crystal, with any search of magnetic orders. A method with structure_from starts from that ground state, whose runs its time leaves out, and so does one with relaxed_again_from, which then relaxes the crystal by its own method. Runs on elements and free atoms, which many crystals share, are mostly left out too. Machines differ, so like runs' times can differ severalfold. K-points are counted before symmetry."], "calculated": {"the local density approximation": [{"method": "LDA", "program": "our DFT code", "values": {"volume": 10.53, "a": 2.936, "c": 16.923}, "vCPU_hours": 0.043, "longest_run": "Our DFT code, LDA relaxation (4 atoms, 256 k-points, 5 steps): 6 s on 4 vCPUs (AMD EPYC)"}], "GGAs": [{"method": "AM05", "program": "VASP 6.6.1", "values": {"volume": 10.97, "a": 2.978, "c": 17.134}}, {"method": "BLYP", "program": "our DFT code", "values": {"volume": 11.79, "a": 3.061, "c": 17.428}, "vCPU_hours": 0.052, "longest_run": "Our DFT code, BLYP relaxation (4 atoms, 256 k-points, 8 steps): 10 s on 4 vCPUs (AMD EPYC)"}, {"method": "PBE", "program": "our DFT code", "values": {"volume": 11.37, "a": 3.017, "c": 17.31}, "vCPU_hours": 0.07, "longest_run": "Our DFT code, PBE relaxation (4 atoms, 400 k-points, 8 steps): 20 s on 4 vCPUs (Intel Xeon)"}, {"method": "PBEsol", "program": "our DFT code", "values": {"volume": 10.9, "a": 2.971, "c": 17.11}, "vCPU_hours": 0.072, "longest_run": "Our DFT code, PBEsol relaxation (4 atoms, 400 k-points, 5 steps): 15 s on 4 vCPUs (Intel Xeon)"}, {"method": "revPBE", "program": "our DFT code", "values": {"volume": 11.63, "a": 3.041, "c": 17.425}, "vCPU_hours": 0.071, "longest_run": "Our DFT code, revPBE relaxation (4 atoms, 400 k-points, 8 steps): 22 s on 4 vCPUs (Intel Xeon)"}, {"method": "RPBE", "program": "our DFT code", "values": {"volume": 11.73, "a": 3.05, "c": 17.469}, "vCPU_hours": 0.066, "longest_run": "Our DFT code, RPBE relaxation (4 atoms, 400 k-points, 8 steps): 22 s on 4 vCPUs (Intel Xeon)"}], "GGAs with dispersion forces": [{"method": "BEEF-vdW", "program": "VASP 6.6.1", "values": {"volume": 11.6, "a": 3.037, "c": 17.419}}, {"method": "optB86b-vdW", "program": "VASP 6.6.1", "values": {"volume": 11.15, "a": 2.992, "c": 17.263}}, {"method": "optB88-vdW", "program": "VASP 6.6.1", "values": {"volume": 11.29, "a": 3.007, "c": 17.308}}, {"method": "PBE+D3", "program": "our DFT code", "values": {"volume": 11.1, "a": 2.986, "c": 17.256}, "vCPU_hours": 0.067, "longest_run": "Our DFT code, PBE+D3 relaxation (4 atoms, 400 k-points, 5 steps): 13 s on 4 vCPUs (Intel Xeon)"}, {"method": "rev-vdW-DF2", "program": "VASP 6.6.1", "values": {"volume": 11.2, "a": 2.998, "c": 17.266}}, {"method": "revPBE+D3", "program": "our DFT code", "values": {"volume": 11.07, "a": 2.976, "c": 17.319}, "vCPU_hours": 0.057, "longest_run": "Our DFT code, revPBE+D3 relaxation (4 atoms, 400 k-points, 7 steps): 10 s on 4 vCPUs (AMD EPYC)"}, {"method": "rVV10", "program": "VASP 6.6.1", "values": {"volume": 11.55, "a": 3.034, "c": 17.394}}, {"method": "vdW-DF-cx", "program": "VASP 6.6.1", "values": {"volume": 11.02, "a": 2.978, "c": 17.216}}, {"method": "vdW-DF2", "program": "VASP 6.6.1", "values": {"volume": 12.14, "a": 3.092, "c": 17.594}}, {"method": "vdW-DF3-opt2", "program": "VASP 6.6.1", "values": {"volume": 11.15, "a": 2.993, "c": 17.241}}], "meta-GGAs": [{"method": "LAK", "program": "VASP 6.6.1", "values": {"volume": 11.37, "a": 3.014, "c": 17.341}}, {"method": "MS2", "program": "VASP 6.6.1", "values": {"volume": 10.93, "a": 2.971, "c": 17.158}}, {"method": "revTPSS", "program": "VASP 6.6.1", "values": {"volume": 11.05, "a": 2.977, "c": 17.267}}, {"method": "r²SCAN", "program": "our DFT code", "values": {"volume": 10.89, "a": 2.966, "c": 17.149}, "vCPU_hours": 0.032, "longest_run": "Our DFT code, r²SCAN single point (4 atoms, 256 k-points, spin-polarised): 4 s on 4 vCPUs (AMD EPYC)"}, {"method": "r²SCAN+D3", "program": "our DFT code", "values": {"volume": 10.77, "a": 2.953, "c": 17.122}, "vCPU_hours": 0.053, "longest_run": "Our DFT code, r²SCAN+D3 single point (4 atoms, 256 k-points, spin-polarised): 14 s on 4 vCPUs (Intel Xeon)"}, {"method": "r²SCAN+D4", "program": "our DFT code", "values": {"volume": 10.78, "a": 2.954, "c": 17.12}, "vCPU_hours": 0.046, "longest_run": "Our DFT code, r²SCAN+D4 single point (4 atoms, 256 k-points, spin-polarised): 12 s on 4 vCPUs (Intel Xeon)"}, {"method": "r²SCAN+rVV10", "program": "our DFT code", "values": {"volume": 10.79, "a": 2.954, "c": 17.128}, "vCPU_hours": 0.054, "longest_run": "Our DFT code, r²SCAN+rVV10 relaxation (4 atoms, 256 k-points, 5 steps): 15 s on 4 vCPUs (AMD EPYC)"}, {"method": "SCAN", "program": "VASP 6.6.1", "values": {"volume": 10.89, "a": 2.969, "c": 17.119}}], "hybrid functionals": [{"method": "B3LYP", "program": "our DFT code", "values": {"volume": 11.33, "a": 3.017, "c": 17.242}, "vCPU_hours": 0.38, "longest_run": "Our DFT code, B3LYP relaxation (4 atoms, 196 k-points, 6 steps): 34 s on 16 vCPUs (AMD EPYC)"}, {"method": "HSE06", "program": "our DFT code", "values": {"volume": 10.98, "a": 2.98, "c": 17.134}, "vCPU_hours": 0.45, "longest_run": "Our DFT code, HSE06 single point with band energies (4 atoms, 432 k-points, bands at 1 k-point): 41 s on 16 vCPUs (Intel Xeon)"}, {"method": "HSE06+D3", "program": "our DFT code", "values": {"volume": 10.7, "a": 2.947, "c": 17.07}, "vCPU_hours": 0.29, "longest_run": "Our DFT code, HSE06 single point with band energies (4 atoms, 432 k-points, bands at 3 k-points): 26 s on 16 vCPUs (AMD EPYC)"}, {"method": "HSEsol", "program": "our DFT code", "values": {"volume": 10.67, "a": 2.95, "c": 16.987}, "vCPU_hours": 0.3, "longest_run": "Our DFT code, HSEsol relaxation (4 atoms, 196 k-points, 5 steps): 29 s on 16 vCPUs (AMD EPYC)"}, {"method": "PBE0", "program": "our DFT code", "values": {"volume": 10.98, "a": 2.98, "c": 17.128}, "vCPU_hours": 0.39, "longest_run": "Our DFT code, PBE0 single point with band energies (4 atoms, 432 k-points, bands at 1 k-point): 30 s on 16 vCPUs (AMD EPYC)"}, {"method": "r²SCAN0", "program": "our DFT code", "values": {"volume": 10.72, "a": 2.951, "c": 17.053}, "vCPU_hours": 0.3, "longest_run": "Our DFT code, r²SCAN0 relaxation (4 atoms, 196 k-points, 4 steps): 40 s on 16 vCPUs (AMD EPYC)"}, {"method": "r²SCANh", "program": "our DFT code", "values": {"volume": 10.81, "a": 2.96, "c": 17.104}, "vCPU_hours": 0.27, "longest_run": "Our DFT code, r²SCANh relaxation (4 atoms, 196 k-points, 4 steps): 35 s on 16 vCPUs (AMD EPYC)"}]}, "without_a_value": [{"methods": ["r²SCAN-L in VASP"], "why": "Our set-up doesn't run it."}, {"methods": ["OFR2 in VASP"], "why": "Our set-up doesn't run it."}]}